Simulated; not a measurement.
{"formula": "Li2SrSnS4", "space_group": "I-42m", "property": "electric field gradients and quadrupole couplings", "method": {"name": "r²SCAN", "program": "dft", "known_error": "In our tests on 74 crystals, 83 quadrupole couplings of various elements lay typically 10% from the measured ones, and within 25% four times in five, though small ones can be far off."}, "notes": ["The gradients are for atoms at rest. Vzz is the tensor's principal value of largest size. A coupling is the size of eQVzz/h, for the isotope's tabulated quadrupole moment Q (Stone, IAEA, INDC(NDS)-0833, 2021).", "Spin–orbit coupling is left out, which can move the gradients at and beside Sn. In our tests it moved some heavy elements' by next to nothing, and Bi's in Bi₂Se₃ by over half.", "The remaining notes are on the crystal's structure and ground state.", "The gap in r²SCAN is typically 20 to 30% too narrow, by our tests."], "structure": {"cell": {"a": 6.693, "c": 8.011}, "sites": [["Li", "4d", 0, 0.5, 0.25], ["Sr", "2a", 0, 0, 0], ["Sn", "2b", 0, 0, 0.5], ["S", "8i", 0.2074, 0.2074, 0.3289]], "relaxed_in": "r²SCAN", "starting_structure": "a measured one from the Crystallography Open Database"}, "values": {"sites": {"Li": {"Vzz_1e21_V_per_m2": 0.21, "asymmetry": 0.0, "Vzz_axis": "along c", "isotope": "7Li", "quadrupole_coupling_size_MHz": 0.199, "highest_NQR_line_MHz": 0.1}, "Sr": {"Vzz_1e21_V_per_m2": 0.29, "asymmetry": 0.0, "isotope": "87Sr", "quadrupole_coupling_size_MHz": 2.13, "highest_NQR_line_MHz": 0.355}, "Sn": {"Vzz_1e21_V_per_m2": 0.54, "asymmetry": 0.0}, "S": {"Vzz_1e21_V_per_m2": 13.0, "asymmetry": 0.12, "isotope": "33S", "quadrupole_coupling_size_MHz": 21.7, "highest_NQR_line_MHz": 10.9}}}, "ground_state": {"method": "r²SCAN", "program": "dft", "energy_above_hull_meV_per_atom": 0, "magnetic_order": "none"}, "run_times": {"this_property": ["r²SCAN single point with electric field gradients (8 atoms, 6×6×6 k-mesh): 9 s on 4 vCPUs (AMD EPYC)."]}}